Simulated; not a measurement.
{"formula": "TaMo5", "space_group": "Cmmm", "property": "electric field gradients and quadrupole couplings", "method": {"name": "r²SCAN", "program": "dft", "known_error": "In our tests on 74 crystals, 83 quadrupole couplings of various elements lay typically 10% from the measured ones, and within 25% four times in five, though small ones can be far off."}, "notes": ["The gradients are for atoms at rest. Vzz is the tensor's principal value of largest size. A coupling is the size of eQVzz/h, for the isotope's tabulated quadrupole moment Q (Stone, IAEA, INDC(NDS)-0833, 2021). A site's number counts its element's sites in the structure's order.", "Spin–orbit coupling is left out, which can move the gradients at and beside Ta. In our tests it moved some heavy elements' by next to nothing, and Bi's in Bi₂Se₃ by over half."], "caution": "Some of these results are doubtful; see the notes after them.", "values": {"sites": {"Ta": {"Vzz_1e21_V_per_m2": -2.04, "asymmetry": 0.14, "isotope": "181Ta", "quadrupole_coupling_size_MHz": 156, "highest_NQR_line_MHz": 33.4}, "Mo1": {"Vzz_1e21_V_per_m2": 1.38, "asymmetry": 0.55, "Vzz_axis": "along b", "isotope": "95Mo", "quadrupole_coupling_size_MHz": 0.736, "highest_NQR_line_MHz": 0.21}, "Mo2": {"Vzz_1e21_V_per_m2": 0.53, "asymmetry": 0.22, "Vzz_axis": "along a", "isotope": "95Mo", "quadrupole_coupling_size_MHz": 0.282, "highest_NQR_line_MHz": 0.084}, "Mo3": {"Vzz_1e21_V_per_m2": -0.6, "asymmetry": 0.76, "Vzz_axis": "along a", "isotope": "95Mo", "quadrupole_coupling_size_MHz": 0.319, "highest_NQR_line_MHz": 0.088}}}, "structure": {"cell": {"a": 4.484, "b": 9.523, "c": 4.487}, "sites": [["Ta", "2a", 0, 0, 0], ["Mo", "2c", 0.5, 0, 0.5], ["Mo", "4i", 0, 0.331, 0], ["Mo", "4j", 0, 0.1682, 0.5]], "relaxed_in": "r²SCAN", "starting_structure": "a calculated one from the Alexandria database"}, "ground_state": {"method": "r²SCAN", "program": "dft", "energy_above_hull_meV_per_atom": 7, "magnetic_order": "none"}, "notes_on_the_results": {"notes": ["At Mo2, a coarser mesh of k-points changes the gradient by 11%.", "At Mo3, a coarser mesh of k-points changes the gradient by 11%.", "By Löwdin's projections, Mo1's d orbitals hold 5.20 electrons, and dxy + dx²−y² − (dxz + dyz)/2 − dz² is +0.01, with z along the axis of Vzz; Mo2's d orbitals hold 5.26 electrons, and dxy + dx²−y² − (dxz + dyz)/2 − dz² is −0.05, with z along the axis of Vzz; Mo3's d orbitals hold 5.27 electrons, and dxy + dx²−y² − (dxz + dyz)/2 − dz² is +0.05, with z along the axis of Vzz. These counts move charge from anions to cations, so they compare only between sites with like neighbours, and to about 0.03 electron. A positive imbalance makes Vzz more positive, but uneven p orbitals, which aren't counted, often outweigh it.", "At Ta, a coarser mesh of k-points may change the gradient by up to a quarter, or by 0.04 × 10²¹ V/m² where it is small.", "The remaining notes are on the crystal's structure and ground state.", "Another structure of this formula, one from Alexandria in space group C2/m, lies 6 meV per atom below the crystal."]}, "run_times": {"this_property": ["r²SCAN single point with electric field gradients (6 atoms, 3,888 k-points): 14 s on 16 vCPUs (AMD EPYC).", "r²SCAN single point with electric field gradients (6 atoms, 1,890 k-points): 43 s on 4 vCPUs (Intel Xeon).", "r²SCAN single point (6 atoms, 972 k-points): 26 s on 4 vCPUs (Intel Xeon).", "Together these used 8.3 vCPU-minutes."]}}